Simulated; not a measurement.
{"film": "Ru", "face": "Ru(0001)", "precursor": "Ru(acac)2(CO)2", "co_reactants": ["B2H6"], "abbreviations": {"Hacac": "acetylacetone (enol), C5H8O2", "acac": "acetylacetonate, C5H7O2"}, "about": "A calculated cycle of thermal atomic layer deposition (ALD), in growth on one face of the film itself, so it says nothing of nucleation on another material. Its values are calculated, and use a measurement only where they say so. The precursor and the process may never have been tried, and volatility wasn't calculated. * marks an adsorbed species, (g) a gas and (s) a solid. Formulas show which atoms are joined, and no multiple bonds.", "caveat": "In rev-vdW-DF2's tests of this slab with Cl, CO and an adatom, a finer k-mesh than the energies' moved an energy of adsorption by up to 0.01 eV (0.5%), a wider cell (where the site was the same) by 0.01 eV (0.6%), and more held layers by 0.07 eV (3.3%), where the percentages are of those energies' mean size.", "series": ["Thermal ALD on Ru(0001) with B2H6, in which the metal's precursor changes", "Thermal ALD on Ru(0001) from Ru(acac)2(CO)2, in which the co-reactant changes", "Thermal ALD from Ru(acac)2(CO)2 and B2H6, in which the film or its face changes"], "conditions": "Ru(acac)2(CO)2 at 10 Pa for 2 s, then B2H6 at 100 Pa for 10 s, each followed by 5 s in vacuum. Single BH3 units are in equilibrium with larger molecules, which are taken to land as such units with no barrier.", "method": {"slab": "The slab was cut from the crystal at rev-vdW-DF2's lattice (a = 2.711, c = 4.276 Å), and is 6.4 Å thick, with its lowest 50% of atoms held.", "dft": "Plane-wave PAW DFT in our DFT code. Each adsorbed fragment and each step was calculated alone on a slab about 11 to 14 Å wide. Learned potentials proposed poses and paths, and rev-vdW-DF2 gave the structures and the adsorbates' harmonic vibrations. r²SCAN+rVV10, optB88-vdW and RPBE are single points on those. optB88-vdW is close kin to rev-vdW-DF2, so their agreement shows little. RPBE has no dispersion, and can leave a molecule unbound on those structures, which acts as a false barrier to its landing, so its kinetics means little for bulky precursors.", "network": "The steps were listed by rule: the loss of each ligand, the scissions of small fragments, chosen transfers of H and of ligands, and the ways to volatile products. A step outside that list may be faster. A metal complex or silane that any of our cycles doses is taken only in the pose in which it lands, even where a step makes it on the face. Some have a form that is lower by 0.2 to about 2 eV, so such a step can be far too slow. A larger ligand breaks down only by the one or two routes that a rough search with the learned potential PET-MAD found easiest, and takes H in one order. That choice matters: for one Ru precursor, adding other cycles' carbon fragments cut the growth 7 to 600 times, and the precursor's own deposition thousands of times.", "rates": "Harmonic transition-state theory, on the adsorbates' own modes less a saddle's lowest, with those under 50 cm⁻¹ raised to that, and ideal gases with their full entropy. There's no tunnelling, and equivalent paths count once. Diffusion and a molecule's landing in its adsorbed state are assumed to have no barrier. An atom joins or leaves a solid, with no barrier, as a bare adatom. On a flat face a lone one usually lies well above the solid, so the last ligand may leave more easily at a real step or island. A metal atom can also do so with one of the face's O, as at a kink, and in a further run with one halogen. Either can give etching, which may or may not be real. Where DFT's layers of a compound film's own elements, or of Al or Zn, gather into islands, atoms also pass straight between those and the solids, which can speed etching as well as growth, though a step's values are a lone adatom's. Other atoms first have to leave theirs.", "simulation": "Our own mean-field rate equations, with 15 sites a nm² and nothing fitted to measurements, ran from the clean face for up to 100 cycles. Residues can go on building up for thousands, so even a growth that isn't marked as still changing may later fall, or stop. By-products never return, one with a metal, Si or B but no C or H leaves no faster than its vapour pressure in that functional allows (where it isn't also a reactant, and the calculated solids and 100 Pa of O2 can make it up; RPBE's is often many powers of ten above the others', and can give false etching), and the face keeps its structure. In a cycle, residues stay on top and block the face, and a solid that their chemical potentials favour is only noted. The precursor was also run by itself, on the steps that all its cycles on this face share, and once more with its metal's carbides, nitrides, oxides and phosphides free to grow and one atomic layer of the film within reach. Any carbon of its own can also become graphite, with no barrier, in a third such run, and in no other. In those three its own O, and its N except on a nitride, are crowded as its other fragments are. No other solid has a surface of its own, so the model can miss the growth of an oxide that ends a real window. The cycles ended sooner only where they repeated exactly, or were very slow to integrate. Any others are marked as still changing if their deposit varied by over 5% plus 0.005 atoms a nm² in the last 30, unless they swing. A swing's mean can depend on the time steps. Si or B that nothing takes up stays adsorbed, so its dose limits itself by assumption. Bare foreign adatoms that are under 1e-20 a site name no solid, unless the face also holds islands of them, or bare carbon chains.", "crowding": "A fragment's binding weakens as in DFT's layers of it, or of one with the same two or more atoms other than H, and steeply beyond the densest, which a small cell can make too sharp for a large ligand. Any other, and NH3, is raised by the layer's spreading pressure times its van der Waals footprint, and if it's volatile by at most its binding. Any attraction in DFT's layers is left out, unless single atoms gather into islands. A gas with a calculated vapour pressure counts as volatile above 1e-4 Pa, a sharp switch that can itself start or stop the growth. Only this cycle's own layers lend their curves, so another cycle on this face may crowd the same fragment differently. A molecule that may lie on top of the layer takes almost no room, so one that evaporates slowly can pile up past a layer. A metal complex's saddle is raised as its reactants are, and any other by the mean of its two sides. There are no hydrogen bonds between unlike species, so NH3 and H2O are hindered too much. In 5678 of our rev-vdW-DF2 calculations of a fragment or a saddle in a layer of another, made after this rule was chosen, the mean rise was 0.52 eV, and 0.80 eV by this rule, whose mean error was 0.50 eV (77% of the rises' mean size). 40% of those layers were of O, CO, Cl or F, and 75% on pure metals. A full layer can jam, since a step's products need their whole size in it, which can give a false lack of growth. Growth can be very sensitive to those sizes: making one residue 7% smaller cut one cycle's a hundredfold, and giving fragments that differ only in H their own sizes, in place of one, moved some onsets by over 200 K, in several functionals alike. The model also assumes that H crowds only H, that bare metal atoms crowd only each other, that a co-reactant's own O, N, halogen, Si, B, Al or Zn species crowd only each other (but for O beside a halide or oxide precursor), and that all the rest crowd each other. In DFT's layers those groups do crowd each other. The assumption stands in for a real layer's defects and for reactions on top of it, so the groups' amounts can add up to more than a real face holds. One further run has a single group. Where a layer was calculated in two cells, and its lone fragment binds more strongly in the wider one than in the narrower, that gain is left out, as is any smaller repulsion. B with one or two H or halogens and no layer of its own is assumed to be crowded as B is, since by its footprint a full layer of B could never leave."}, "checks_against_measurements": ["This model missed our pass mark against published processes (70% of each outcome right, and temperatures within 50 K, better than guessing their median and 75% in order). So did an earlier version, whose cases guided its changes. It ran at its own doses, on flat faces, and is fitted to no case, but wasn't built blind to any. Growth counted, self-limited or not, at any temperature that the paper tried, unless one foreign solid stayed favoured. The figures are rev-vdW-DF2's. Its new cases are too few for a pass. Of 6 processes that grew the metal, it grew it in 3, but all of those are just old cases with one more dose. In 6 that grew an oxide or a nitride, it grew no metal, but nothing else either. For 7 precursors, its temperatures of decomposition were a mean 219 K from the published ones (42% of the absolute temperature; +162 K with its sign), or 120 K (23%; +40 K) if their carbon can become graphite, against 85 K for guessing their median. Many of the published ones are only upper bounds, and one is disputed. On the old cases, which are no test of the changes, it grew the metal in 19 of the 24 that did (RPBE in 4, and rev-vdW-DF2 in 2 if every adsorbate crowds every other), and wrongly in 3 of the 11 that didn't. It was off by 78 K (16%; +58 K) in 18 lowest reported temperatures of growth, against 47 K for guessing, and by 267 K (50%; +255 K) in 8 of decomposition, or 126 K (24%; +37 K) with graphite, against 86 K. Temperatures outside 50 to 650 °C count as those ends, and without graphite 9 of the 15 precursors didn't decompose below 650 °C. Most of the processes that grew the metal burn the ligands of Ru, Rh or Ir, and none confirms the model's growth from a chloride, or of a silicide or an aluminide.", "Against the tabulated enthalpies of 26 whole reactions of 12 precursors (halides, carbonyls and RuO₄), for each molecule of precursor, the mean absolute error was 1.57 eV (47% of the mean size) in rev-vdW-DF2, 1.59 (47%) in r²SCAN+rVV10, 1.94 (57%) in optB88-vdW and 1.76 (52%) in RPBE. Every one was too far uphill in every method, so the methods' spread doesn't show this error. VASP repeated three of them in all but RPBE, and was a further 0.05 to 0.36 eV uphill (2% to 13% of the error). In rev-vdW-DF2, 93 differences between them of over 0.3 eV (5.1 on average) were 15% off, and 95% had the right sign. So rev-vdW-DF2 missed our pass mark (0.5 eV and 15%). For 3 that burn two precursors' ligands, the mean absolute error was 5.53 eV (8.9% of the mean size) in rev-vdW-DF2, 4.46 (7.1%) in r²SCAN+rVV10, 5.67 (9.1%) in optB88-vdW and 4.88 (7.8%) in RPBE. So rev-vdW-DF2 missed our pass mark (the same).", "Against 15 barriers of small molecules on Ru, Rh, Ir and NiAl, derived from measurements (three are those of functionals that match molecular beams, one of them RPBE), the mean absolute error was 0.41 eV (46% of the mean size) in rev-vdW-DF2, 0.50 (55%) in r²SCAN+rVV10, 0.35 (39%) in optB88-vdW and 0.16 (18%) in RPBE. On average rev-vdW-DF2 put the 7 from the gas 0.56 eV (77%) too low, the 5 splittings on the surface 0.29 eV (31%) too low and the 3 recombinations 0.28 eV (22%) too high. In rev-vdW-DF2, 29 differences between them of over 0.2 eV (0.87 on average) were 58% off, and 86% had the right sign. So rev-vdW-DF2 missed our pass mark (0.2 eV and 25%, with differences under 50% off and 85% right in sign). RPBE met it. Trends between faces are barely tested. No measured case had a halogen, a precursor or a large ligand, or was on Mo or a silicide.", "Against 9 binding energies of H, O and small molecules on Ru, Rh and Ir, derived from measurements, the mean absolute error was 0.33 eV (29% of the mean size) in rev-vdW-DF2, 0.49 (43%) in r²SCAN+rVV10, 0.33 (29%) in optB88-vdW and 0.29 (25%) in RPBE. In rev-vdW-DF2, all of them were too strong. RPBE's error is mostly that of NH₃ and two alkanes, which it binds too weakly or not at all. In rev-vdW-DF2, 7 differences between them of over 0.2 eV (0.61 on average) were 25% off, and 100% had the right sign. So rev-vdW-DF2 missed our pass mark (0.2 eV and 25%, with differences under 50% off and 85% right in sign). Trends between faces are barely tested. No measured case had a halogen, a precursor or a large ligand, or was on Mo or a compound."], "this_network": {"fragments": 66, "steps": {"with a saddle": 94, "with no saddle on their lowest proposed path": 3, "with an estimated top": 1}, "layers": 13}, "how_steps_are_given": "Each functional's list is the reaction energy and the barrier (electronic, in eV), and log10 of the rate constant per second at 200, 300 and 400 °C. All are for the bare face, and count from reactants that lie apart, so crowding changes them. A rate is the constant times each reactant's coverage, and a landing's is for one site at its dose's pressure. The bonds and the prefactor are rev-vdW-DF2's, and the prefactor goes with the electronic barrier at 300 °C. The lists of fastest steps rank only scissions, chosen transfers and desorption, and not additions or most other reverse steps, which may be faster.", "cycle": {"simulation": "rev-vdW-DF2's at 400 °C", "outcome": "no growth of Ru, with solid B favoured", "route": "A closed route for one unit of film, which doesn't run at any useful rate. It's pieced together from the commonest steps in any of that simulation's cycles, with a preference for taking up a co-reactant and for ordinary by-products.", "net": {"reaction": "Ru(acac)2(CO)2(g) + 2 BH3(g) → Ru(s) + 2 BH2OC(CH3)(CHC(CH3)(O))(g) + 1/4 Hacac(g) + 3/4 CO2(g)", "electronic energy, and free energy at 200, 300 and 400 °C with each gas at 1 bar, in eV": {"rev-vdW-DF2": [-4.49, -4.15, -4.13, -4.1], "r²SCAN+rVV10": [-4.44, -4.11, -4.08, -4.06], "optB88-vdW": [-4.12, -3.79, -3.77, -3.74], "RPBE": [-4.13, -3.8, -3.78, -3.75]}, "agreement": "The functionals agree on the sign at 300 °C, where they differ by up to 0.36 eV, or 9% of its mean size.", "by_other_methods": {"about": "Enthalpy at 298 K, partly from measurement. The gases and the solid's free atoms are in each method, in Gaussians, with rev-vdW-DF2's vibrations. The atoms condense by their elements' measured enthalpies of sublimation (CRC Handbook, 2000), and a compound forms from its elements in rev-vdW-DF2. It has no spin–orbit coupling, whose lowering of a heavy atom would put deposition further downhill. No rate or simulation uses it. Against the tabulated enthalpies of 12 reductions of gaseous halides and oxides by H₂, the mean absolute error was 0.46 eV (20% of the mean size) in ωB97M-V, 0.55 (23%) in ωB97M(2) and 0.35 (15%) in CCSD(T). So ωB97M-V missed our pass mark (0.5 eV and 15%). On the 26 reactions by which the slabs' methods were checked, the mean absolute error was 0.72 eV (21% of the mean size) in ωB97M-V, 0.85 (25%) in ωB97M(2) and 0.32 (9.4%) in CCSD(T). On the 3 that burn ligands, the mean absolute error was 1.68 eV (2.7% of the mean size) in ωB97M-V, 1.68 (2.7%) in ωB97M(2) and 0.32 (2.1%) in CCSD(T) (on the 1 that gave a value). No scored case had Rh or Ir.", "enthalpy_at_25_°C_eV": {"CCSD(T)": -4.02, "ωB97M-V": -4.63, "ωB97M(2)": -3.87}}}, "doses": [{"dose": "Ru(acac)2(CO)2", "sum": "Ru(acac)2(CO)2(g) + 6 CHC* + 2 B* → Ru(s) + 2 BH2OC(CH3)(CHC(CH3)(O))(g) + 1/4 Hacac(g) + 3/4 CO2(g) + 6 C2*", "steps": [{"step": "Ru(acac)2(CO)2(g) → Ru(acac)2(CO)2*", "rev-vdW-DF2": [-2.88, 0.0, 3.6, 3.6, 3.6], "r²SCAN+rVV10": [-3.7, 0.0, 3.6, 3.6, 3.6], "optB88-vdW": [-2.76, 0.0, 3.6, 3.6, 3.6], "RPBE": [0.52, 0.52, -9.6, -8.7, -8.1]}, {"step": "Ru(acac)2(CO)2* → Ru(acac)2(CO)* + CO*", "times": "3/4", "rev-vdW-DF2": [-1.41, 0.1, 11.3, 11.6, 11.8], "r²SCAN+rVV10": [-1.51, 0.24, 9.8, 10.4, 10.8], "optB88-vdW": [-1.33, 0.02, 12.2, 12.3, 12.4], "RPBE": [-0.73, 0.04, 12.0, 12.2, 12.3], "bonds_at_the_saddle": "Ru–C 2.38 Å", "log10_prefactor": 12.5}, {"step": "Ru(acac)2(CO)* → Ru(acac)(CO)* + acac*", "times": "3/4", "rev-vdW-DF2": [-0.18, 0.48, 7.8, 8.7, 9.3], "r²SCAN+rVV10": [0.02, 0.55, 7.0, 8.0, 8.8], "optB88-vdW": [-0.23, 0.45, 8.1, 9.0, 9.5], "RPBE": [-1.04, 0.22, 10.6, 11.0, 11.3], "bonds_at_the_saddle": "Ru–O 2.95 Å", "log10_prefactor": 12.9}, {"step": "CHC* → C2* + H*", "times": "6", "rev-vdW-DF2": [0.48, 1.31, 0.7, 2.9, 4.5], "r²SCAN+rVV10": [0.42, 1.31, 0.7, 2.9, 4.5], "optB88-vdW": [0.52, 1.35, 0.3, 2.6, 4.2], "RPBE": [0.55, 1.37, 0.0, 2.4, 4.0], "bonds_at_the_saddle": "C–H 1.60 Å", "log10_prefactor": 14.4}, {"step": "Ru(acac)2(CO)2* + H* → Ru(acac)(CO)2* + Hacac*", "times": "1/4", "note": "Its top isn't a converged saddle, but is held where a learned potential's was.", "rev-vdW-DF2": [-1.14, 2.4, 4.5, 5.9], "r²SCAN+rVV10": [-1.0, 1.3, 0.1, 2.6, 4.4], "optB88-vdW": [-0.97, 1.07, 2.5, 4.6, 6.1], "RPBE": [-0.4, 0.88, 4.5, 6.3, 7.5], "log10_prefactor": 14.0}, {"step": "Ru(acac)(CO)2* → Ru(acac)(CO)* + CO*", "times": "1/4", "rev-vdW-DF2": [0.14, 0.37, 10.6, 11.3, 11.9], "r²SCAN+rVV10": [0.18, 0.37, 10.5, 11.3, 11.8], "optB88-vdW": [-0.04, 0.27, 11.5, 12.1, 12.5], "RPBE": [-0.89, 0.07, 13.0, 13.1, 13.1], "bonds_at_the_saddle": "Ru–C 2.89 Å", "log10_prefactor": 14.5}, {"step": "Ru(acac)(CO)* → Ru(acac)* + CO*", "rev-vdW-DF2": [0.16, 0.18, 10.5, 10.7, 10.9], "r²SCAN+rVV10": [0.18, 0.18, 11.6, 11.6, 11.6], "optB88-vdW": [0.14, 0.27, 9.5, 9.9, 10.2], "RPBE": [0.0, 0.83, 3.6, 5.0, 6.0], "bonds_at_the_saddle": "Ru–C 2.34 Å", "log10_prefactor": 12.3}, {"step": "Ru(acac)* → Ru* + acac*", "rev-vdW-DF2": [-0.22, 0.58, 6.5, 7.4, 8.1], "r²SCAN+rVV10": [-0.29, 0.49, 7.5, 8.2, 8.8], "optB88-vdW": [-0.07, 0.67, 5.5, 6.6, 7.4], "RPBE": [0.7, 1.43, -2.6, -0.1, 1.7], "bonds_at_the_saddle": "Ru–O 2.18 Å", "log10_prefactor": 12.5}, {"step": "Hacac* → Hacac(g)", "times": "1/4", "rev-vdW-DF2": [1.78, 1.78, 0.7, 4.0, 6.2], "r²SCAN+rVV10": [2.17, 2.17, -3.4, 0.6, 3.4], "optB88-vdW": [1.73, 1.73, 1.2, 4.4, 6.6], "RPBE": [-0.16, 0.0, 13.0, 13.1, 13.1], "log10_prefactor": 19.7}, {"step": "CO* → C* + O*", "times": "3/4", "rev-vdW-DF2": [-0.25, 2.03, -8.7, -5.1, -2.5], "r²SCAN+rVV10": [-0.44, 2.07, -9.1, -5.4, -2.8], "optB88-vdW": [-0.18, 2.13, -9.8, -5.9, -3.2], "RPBE": [0.21, 2.42, -12.9, -8.5, -5.4], "bonds_at_the_saddle": "C–O 1.77 Å", "log10_prefactor": 12.8}, {"step": "CO* + C* → CCO*", "times": "1/2", "rev-vdW-DF2": [0.63, 1.01, 1.9, 3.7, 5.0], "r²SCAN+rVV10": [0.81, 1.11, 0.8, 2.9, 4.3], "optB88-vdW": [0.62, 1.05, 1.4, 3.4, 4.7], "RPBE": [0.59, 1.03, 1.7, 3.6, 4.9], "bonds_at_the_saddle": "C–C 1.76 Å", "log10_prefactor": 12.6}, {"step": "CO* + O* → CO2*", "times": "3/4", "rev-vdW-DF2": [1.39, 1.67, -4.9, -1.8, 0.4], "r²SCAN+rVV10": [1.45, 1.85, -6.7, -3.3, -0.9], "optB88-vdW": [1.46, 1.68, -5.0, -1.9, 0.3], "RPBE": [1.5, 1.68, -4.9, -1.8, 0.3], "bonds_at_the_saddle": "O–C 1.69 Å", "log10_prefactor": 12.9}, {"step": "CO2* → CO2(g)", "times": "3/4", "rev-vdW-DF2": [0.5, 0.5, 10.9, 11.8, 12.4], "r²SCAN+rVV10": [0.74, 0.74, 8.3, 9.7, 10.6], "optB88-vdW": [0.45, 0.45, 11.4, 12.2, 12.8], "RPBE": [-0.37, 0.0, 13.0, 13.1, 13.1], "log10_prefactor": 16.2}, {"step": "B* + H* → BH*", "times": "2", "rev-vdW-DF2": [0.09, 0.38, 9.4, 10.1, 10.6], "r²SCAN+rVV10": [0.19, 0.4, 9.2, 9.9, 10.5], "optB88-vdW": [0.0, 0.36, 9.5, 10.2, 10.7], "RPBE": [-0.02, 0.35, 9.6, 10.3, 10.8], "bonds_at_the_saddle": "B–H 1.97 Å", "log10_prefactor": 13.4}, {"step": "BH* + H* → BH2*", "times": "2", "rev-vdW-DF2": [0.04, 0.22, 11.0, 11.4, 11.7], "r²SCAN+rVV10": [0.01, 0.24, 10.8, 11.3, 11.6], "optB88-vdW": [0.07, 0.21, 11.1, 11.5, 11.9], "RPBE": [0.07, 0.2, 11.3, 11.6, 11.8], "bonds_at_the_saddle": "B–H 2.13 Å", "log10_prefactor": 13.4}, {"step": "C* + H* → CH*", "times": "1/4", "rev-vdW-DF2": [-0.05, 0.79, 4.9, 6.4, 7.5], "r²SCAN+rVV10": [0.04, 0.86, 4.2, 5.8, 7.0], "optB88-vdW": [-0.11, 0.79, 5.0, 6.4, 7.5], "RPBE": [-0.12, 0.78, 5.1, 6.6, 7.6], "bonds_at_the_saddle": "C–H 1.62 Å", "log10_prefactor": 13.4}, {"step": "CH* + H* → CH2*", "times": "1/4", "rev-vdW-DF2": [0.59, 0.66, 6.1, 7.4, 8.2], "r²SCAN+rVV10": [0.65, 0.71, 5.5, 6.9, 7.8], "optB88-vdW": [0.57, 0.66, 6.1, 7.4, 8.2], "RPBE": [0.55, 0.62, 6.5, 7.7, 8.5], "bonds_at_the_saddle": "C–H 1.50 Å", "log10_prefactor": 13.1}, {"step": "CCO* + CH2* → CH2C(C)O*", "times": "1/4", "rev-vdW-DF2": [0.27, 0.81, 3.5, 5.0, 6.1], "r²SCAN+rVV10": [0.24, 0.86, 3.0, 4.6, 5.7], "optB88-vdW": [0.24, 0.86, 3.0, 4.6, 5.8], "RPBE": [0.49, 0.9, 2.6, 4.3, 5.4], "bonds_at_the_saddle": "C–C 1.91 Å", "log10_prefactor": 12.2}, {"step": "CH2C(C)O* + H* → CH2C(CH)O*", "times": "1/4", "rev-vdW-DF2": [0.27, 0.64, 6.4, 7.6, 8.5], "r²SCAN+rVV10": [0.33, 0.69, 5.9, 7.2, 8.1], "optB88-vdW": [0.23, 0.64, 6.4, 7.6, 8.5], "RPBE": [0.22, 0.63, 6.5, 7.7, 8.5], "bonds_at_the_saddle": "C–H 1.61 Å", "log10_prefactor": 13.2}, {"step": "CH2C(CH)O* + CCO* → CH2C(O)CHC(C)O*", "times": "1/4", "rev-vdW-DF2": [-0.13, 0.79, 3.9, 5.4, 6.4], "r²SCAN+rVV10": [-0.21, 0.86, 3.2, 4.8, 5.9], "optB88-vdW": [-0.12, 0.79, 3.9, 5.4, 6.4], "RPBE": [0.25, 0.9, 2.7, 4.4, 5.6], "bonds_at_the_saddle": "C–C 1.93 Å", "log10_prefactor": 12.3}, {"step": "CH2C(O)CHC(C)O* + H* → CH2C(O)CHC(CH)O*", "times": "1/4", "rev-vdW-DF2": [0.2, 0.66, 6.3, 7.5, 8.4], "r²SCAN+rVV10": [0.29, 0.7, 5.8, 7.2, 8.1], "optB88-vdW": [0.16, 0.65, 6.3, 7.6, 8.4], "RPBE": [0.2, 0.65, 6.3, 7.6, 8.4], "bonds_at_the_saddle": "C–H 1.62 Å", "log10_prefactor": 13.3}, {"step": "CH2C(O)CHC(CH)O* + H* → CH2C(O)CHC(CH2)O*", "times": "1/4", "rev-vdW-DF2": [-0.43, 0.54, 7.3, 8.4, 9.1], "r²SCAN+rVV10": [-0.42, 0.56, 7.0, 8.1, 8.9], "optB88-vdW": [-0.56, 0.53, 7.4, 8.4, 9.2], "RPBE": [-0.59, 0.53, 7.4, 8.4, 9.1], "bonds_at_the_saddle": "C–H 1.65 Å", "log10_prefactor": 13.1}, {"step": "CH2C(O)CHC(CH2)O* + H* → CH3C(O)CHC(CH2)O*", "times": "1/4", "rev-vdW-DF2": [0.6, 0.77, 5.1, 6.6, 7.6], "r²SCAN+rVV10": [0.65, 0.83, 4.5, 6.1, 7.2], "optB88-vdW": [0.53, 0.78, 5.0, 6.5, 7.5], "RPBE": [0.47, 0.74, 5.4, 6.8, 7.8], "bonds_at_the_saddle": "C–H 1.44 Å", "log10_prefactor": 13.3}, {"step": "CH3C(O)CHC(CH2)O* + H* → acac*", "times": "1/4", "rev-vdW-DF2": [0.54, 0.78, 5.0, 6.5, 7.5], "r²SCAN+rVV10": [0.72, 0.84, 4.0, 5.7, 6.9], "optB88-vdW": [0.45, 0.79, 4.8, 6.3, 7.4], "RPBE": [0.41, 0.75, 5.3, 6.7, 7.7], "bonds_at_the_saddle": "C–H 1.43 Å", "log10_prefactor": 13.3}, {"step": "acac* + BH2* → BH2OC(CH3)(CHC(CH3)(O))*", "times": "2", "rev-vdW-DF2": [-0.41, 0.6, 6.6, 7.7, 8.5], "r²SCAN+rVV10": [-0.39, 0.71, 5.4, 6.8, 7.7], "optB88-vdW": [-0.43, 0.58, 6.9, 7.9, 8.7], "RPBE": [-0.4, 0.61, 6.5, 7.6, 8.5], "bonds_at_the_saddle": "B–O 1.99 Å", "log10_prefactor": 13.0}, {"step": "BH2OC(CH3)(CHC(CH3)(O))* → BH2OC(CH3)(CHC(CH3)(O))(g)", "times": "2", "rev-vdW-DF2": [2.72, 2.72, -10.3, -5.0, -1.4], "r²SCAN+rVV10": [3.29, 3.29, -16.3, -10.0, -5.6], "optB88-vdW": [2.51, 2.51, -7.9, -3.1, 0.2], "RPBE": [0.55, 0.55, 12.9, 13.1, 13.1], "log10_prefactor": 18.9}, {"step": "Ru* → Ru(s)", "reaction_energy_eV": {"rev-vdW-DF2": -1.34, "r²SCAN+rVV10": -1.37, "optB88-vdW": -1.26, "RPBE": -1.24}}]}, {"dose": "B2H6", "sum": "2 BH3(g) + 6 C2* → 6 CHC* + 2 B*", "steps": [{"step": "BH3(g) → BH3*", "times": "2", "rev-vdW-DF2": [-3.0, 0.0, 0.8, 2.4, 3.6], "r²SCAN+rVV10": [-3.34, 0.0, 0.1, 1.9, 3.2], "optB88-vdW": [-2.76, 0.0, 1.4, 2.9, 4.0], "RPBE": [-2.37, 0.0, 1.3, 2.9, 4.0]}, {"step": "BH3* → BH2* + H*", "times": "2", "rev-vdW-DF2": [0.08, 0.31, 11.0, 11.5, 11.8], "r²SCAN+rVV10": [0.05, 0.28, 11.2, 11.7, 12.0], "optB88-vdW": [0.11, 0.32, 10.8, 11.3, 11.7], "RPBE": [0.12, 0.33, 10.7, 11.2, 11.6], "bonds_at_the_saddle": "B–H 2.18 Å", "log10_prefactor": 14.1}, {"step": "BH2* → BH* + H*", "times": "2", "rev-vdW-DF2": [-0.04, 0.19, 12.2, 12.5, 12.8], "r²SCAN+rVV10": [-0.01, 0.23, 11.8, 12.2, 12.5], "optB88-vdW": [-0.07, 0.14, 12.7, 12.9, 13.1], "RPBE": [-0.07, 0.12, 12.9, 13.1, 13.1], "bonds_at_the_saddle": "B–H 2.13 Å", "log10_prefactor": 14.2}, {"step": "BH* → B* + H*", "times": "2", "rev-vdW-DF2": [-0.09, 0.29, 10.3, 10.7, 11.1], "r²SCAN+rVV10": [-0.19, 0.2, 11.2, 11.5, 11.7], "optB88-vdW": [0.0, 0.36, 9.5, 10.1, 10.5], "RPBE": [0.02, 0.38, 9.3, 9.9, 10.4], "bonds_at_the_saddle": "B–H 1.97 Å", "log10_prefactor": 13.3}, {"step": "C2* + H* → CHC*", "times": "6", "rev-vdW-DF2": [-0.48, 0.82, 4.7, 6.3, 7.4], "r²SCAN+rVV10": [-0.42, 0.89, 4.1, 5.7, 6.9], "optB88-vdW": [-0.52, 0.83, 4.7, 6.3, 7.3], "RPBE": [-0.55, 0.82, 4.8, 6.3, 7.4], "bonds_at_the_saddle": "C–H 1.60 Å", "log10_prefactor": 13.5}]}]}, "competing_reactions": {"fastest_steps_of_each_reactant_and_ligand": {"Ru(acac)2(CO)2*": [{"step": "Ru(acac)2(CO)2* → Ru(CH3C(O)CHC(CH2)O)(acac)(CO)2* + H*", "rev-vdW-DF2": [-1.63, 0.04, 13.0, 13.1, 13.1], "r²SCAN+rVV10": [-1.8, 0.05, 13.0, 13.1, 13.1], "optB88-vdW": [-1.52, 0.07, 13.0, 13.0, 13.0], "RPBE": [-0.78, 0.06, 13.0, 13.0, 13.1], "bonds_at_the_saddle": "C–H 1.41 Å", "log10_prefactor": 13.4}, {"step": "Ru(acac)2(CO)2* → Ru(acac)2(CO)* + CO*", "values": "as above"}, {"step": "Ru(acac)2(CO)2* → Ru(acac)(CO)2* + acac*", "note": "Its top is the highest of several saddles.", "rev-vdW-DF2": [-1.73, 0.7, 5.7, 7.0, 8.0], "r²SCAN+rVV10": [-1.67, 0.76, 5.0, 6.5, 7.6], "optB88-vdW": [-1.52, 0.62, 6.5, 7.7, 8.6], "RPBE": [-0.88, 0.78, 4.8, 6.3, 7.4], "bonds_at_the_saddle": "Ru–O 2.09 Å", "log10_prefactor": 13.2}, {"step": "Ru(acac)2(CO)2* → Ru(acac)2(CO)2(g)", "rev-vdW-DF2": [2.88, 2.88, -10.0, -4.5, -0.7], "r²SCAN+rVV10": [3.7, 3.7, -18.8, -11.7, -6.8], "optB88-vdW": [2.76, 2.76, -8.8, -3.5, 0.2], "RPBE": [-0.52, 0.0, 13.0, 13.1, 13.1], "log10_prefactor": 20.8}], "BH3*": [{"step": "BH3* → BH2* + H*", "values": "as above"}, {"step": "BH3* → BH3(g)", "rev-vdW-DF2": [3.0, 3.0, -15.0, -9.5, -5.6], "r²SCAN+rVV10": [3.34, 3.34, -18.6, -12.4, -8.1], "optB88-vdW": [2.76, 2.76, -12.5, -7.4, -3.8], "RPBE": [2.37, 2.37, -8.3, -3.9, -0.8], "log10_prefactor": 16.9}], "acac*": [{"step": "acac* → CH3C(O)CHC(CH2)O* + H*", "rev-vdW-DF2": [-0.54, 0.24, 12.0, 12.2, 12.4], "r²SCAN+rVV10": [-0.72, 0.12, 13.0, 13.1, 13.1], "optB88-vdW": [-0.45, 0.34, 11.0, 11.4, 11.7], "RPBE": [-0.41, 0.34, 11.0, 11.4, 11.7], "bonds_at_the_saddle": "C–H 1.43 Å", "log10_prefactor": 14.4}], "CO*": [{"step": "CO* → CO(g)", "rev-vdW-DF2": [2.03, 2.03, -5.3, -1.7, 0.8], "r²SCAN+rVV10": [2.22, 2.22, -7.3, -3.4, -0.6], "optB88-vdW": [1.99, 1.99, -4.8, -1.3, 1.1], "RPBE": [1.65, 1.65, -1.2, 1.7, 3.7], "log10_prefactor": 16.2}, {"step": "CO* → C* + O*", "values": "as above"}]}, "the_precursor_alone": {"about": "One dose and purge of the precursor on the clean face at 400 °C, in rev-vdW-DF2's simulation.", "gases_given_off_less_taken_up_per_nm2": {"H2(g)": 13, "CO(g)": 11, "Ru(acac)2(CO)2(g)": -1.9}, "left_on_each_nm2": {"C2*": 5.2, "C*": 0.55, "CHC*": 0.12, "CH*": 0.067}, "one_of_its_routes": "Ru(acac)2(CO)2(g) → Ru(s) + 6 CO(g) + 7 H2(g) + 3 C2*", "steps": [{"step": "Ru(acac)2(CO)2(g) → Ru(acac)2(CO)2*", "values": "as above"}, {"step": "Ru(acac)2(CO)2* → Ru(CH3C(O)CHC(CH2)O)(acac)(CO)2* + H*", "values": "as above"}, {"step": "Ru(CH3C(O)CHC(CH2)O)(acac)(CO)2* → Ru(acac)(CO)2* + CH3C(O)CHC(CH2)O*", "note": "Its lowest proposed path had no saddle. Any further barrier is the height of a pose on that path over the lowest one.", "rev-vdW-DF2": [-0.63, 0.51, 7.4, 8.4, 9.0], "r²SCAN+rVV10": [-0.58, 0.58, 6.7, 7.7, 8.5], "optB88-vdW": [-0.45, 0.52, 7.3, 8.3, 8.9], "RPBE": [-0.52, 0.57, 6.7, 7.8, 8.5], "log10_prefactor": 12.8}, {"step": "Ru(acac)(CO)2* → Ru(acac)(CO)* + CO*", "values": "as above"}, {"step": "Ru(acac)(CO)* → Ru(acac)* + CO*", "values": "as above"}, {"step": "Ru(acac)* → Ru(CH3C(O)CHC(CH2)O)* + H*", "rev-vdW-DF2": [-0.72, 0.23, 10.7, 10.9, 11.0], "r²SCAN+rVV10": [-0.91, 0.08, 12.4, 12.2, 12.1], "optB88-vdW": [-0.56, 0.43, 8.6, 9.2, 9.5], "RPBE": [0.11, 1.06, 1.9, 3.6, 4.8], "bonds_at_the_saddle": "C–H 1.39 Å", "log10_prefactor": 12.9}, {"step": "Ru(CH3C(O)CHC(CH2)O)* → Ru* + CH3C(O)CHC(CH2)O*", "rev-vdW-DF2": [-0.05, 0.51, 7.1, 8.0, 8.7], "r²SCAN+rVV10": [-0.1, 0.51, 7.1, 8.0, 8.7], "optB88-vdW": [0.04, 0.51, 7.1, 8.0, 8.7], "RPBE": [0.18, 0.55, 6.7, 7.7, 8.4], "bonds_at_the_saddle": "Ru–O 2.33 Å", "log10_prefactor": 12.5}, {"step": "CH3C(O)CHC(CH2)O* → CH2C(O)CHC(CH2)O* + H*", "times": "2", "rev-vdW-DF2": [-0.6, 0.17, 11.9, 12.1, 12.2], "r²SCAN+rVV10": [-0.65, 0.18, 11.8, 12.0, 12.1], "optB88-vdW": [-0.53, 0.25, 11.0, 11.3, 11.5], "RPBE": [-0.47, 0.27, 10.9, 11.2, 11.4], "bonds_at_the_saddle": "C–H 1.44 Å", "log10_prefactor": 13.5}, {"step": "CH2C(O)CHC(CH2)O* → CH2C(O)CHC(CH)O* + H*", "times": "2", "rev-vdW-DF2": [0.43, 0.96, 4.6, 6.2, 7.2], "r²SCAN+rVV10": [0.42, 0.98, 4.4, 6.0, 7.1], "optB88-vdW": [0.56, 1.09, 3.3, 5.0, 6.3], "RPBE": [0.59, 1.13, 2.9, 4.7, 6.0], "bonds_at_the_saddle": "C–H 1.65 Å", "log10_prefactor": 14.6}, {"step": "CH2C(O)CHC(CH)O* → CH2C(O)CHC(C)O* + H*", "times": "2", "rev-vdW-DF2": [-0.2, 0.45, 9.4, 10.1, 10.6], "r²SCAN+rVV10": [-0.29, 0.41, 9.9, 10.5, 10.9], "optB88-vdW": [-0.16, 0.5, 8.9, 9.7, 10.2], "RPBE": [-0.2, 0.45, 9.4, 10.1, 10.5], "bonds_at_the_saddle": "C–H 1.62 Å", "log10_prefactor": 14.0}, {"step": "CH2C(O)CHC(C)O* → CH2C(CH)O* + CCO*", "times": "2", "rev-vdW-DF2": [0.13, 0.92, 5.1, 6.7, 7.9], "r²SCAN+rVV10": [0.21, 1.06, 3.6, 5.5, 6.9], "optB88-vdW": [0.12, 0.91, 5.2, 6.8, 8.0], "RPBE": [-0.25, 0.66, 7.9, 9.1, 9.9], "bonds_at_the_saddle": "C–C 1.93 Å", "log10_prefactor": 14.9}, {"step": "CH2C(CH)O* → CH2C(C)O* + H*", "times": "2", "rev-vdW-DF2": [-0.27, 0.37, 10.2, 10.7, 11.1], "r²SCAN+rVV10": [-0.33, 0.36, 10.3, 10.8, 11.2], "optB88-vdW": [-0.23, 0.41, 9.7, 10.3, 10.8], "RPBE": [-0.22, 0.41, 9.7, 10.3, 10.8], "bonds_at_the_saddle": "C–H 1.61 Å", "log10_prefactor": 14.0}, {"step": "CH2C(C)O* → CCO* + CH2*", "times": "2", "rev-vdW-DF2": [-0.27, 0.54, 8.8, 9.7, 10.3], "r²SCAN+rVV10": [-0.24, 0.63, 7.9, 9.0, 9.7], "optB88-vdW": [-0.24, 0.61, 8.1, 9.1, 9.8], "RPBE": [-0.49, 0.41, 10.3, 10.9, 11.3], "bonds_at_the_saddle": "C–C 1.91 Å", "log10_prefactor": 14.5}, {"step": "CCO* → CO* + C*", "times": "4", "rev-vdW-DF2": [-0.63, 0.38, 9.0, 9.6, 10.0], "r²SCAN+rVV10": [-0.81, 0.31, 9.7, 10.2, 10.6], "optB88-vdW": [-0.62, 0.43, 8.4, 9.2, 9.7], "RPBE": [-0.59, 0.44, 8.4, 9.1, 9.6], "bonds_at_the_saddle": "C–C 1.76 Å", "log10_prefactor": 13.0}, {"step": "CO* → CO(g)", "times": "6", "values": "as above"}, {"step": "CH2* → CH* + H*", "times": "2", "rev-vdW-DF2": [-0.59, 0.07, 12.9, 12.9, 13.0], "r²SCAN+rVV10": [-0.65, 0.06, 13.0, 13.0, 13.0], "optB88-vdW": [-0.57, 0.08, 12.7, 12.8, 12.8], "RPBE": [-0.55, 0.07, 12.8, 12.9, 12.9], "bonds_at_the_saddle": "C–H 1.50 Å", "log10_prefactor": 13.5}, {"step": "Ru* → Ru(s)", "values": "as above"}, {"step": "CH* + C* → CHC*", "times": "3", "rev-vdW-DF2": [0.3, 1.35, -1.4, 1.1, 2.9], "r²SCAN+rVV10": [0.41, 1.48, -2.8, 0.0, 1.9], "optB88-vdW": [0.32, 1.36, -1.5, 1.1, 2.8], "RPBE": [0.26, 1.31, -0.9, 1.5, 3.2], "bonds_at_the_saddle": "C–C 2.12 Å", "log10_prefactor": 13.0}, {"step": "CHC* → C2* + H*", "times": "3", "values": "as above"}, {"step": "C* + H* → CH*", "values": "as above"}, {"step": "2 H* → H2*, with no saddle by assumption", "times": "7", "note": "Many starts of H2* fell apart as they relaxed on the learned potential PET-MAD, so the simulation lets it split and rejoin with no saddle, beside any path that has one. DFT didn't test that.", "reaction_energy_eV": {"rev-vdW-DF2": 0.71, "r²SCAN+rVV10": 0.77, "optB88-vdW": 0.67, "RPBE": 0.66}}, {"step": "H2* → H2(g)", "times": "7", "rev-vdW-DF2": [0.52, 0.52, 9.1, 9.9, 10.5], "r²SCAN+rVV10": [0.69, 0.69, 7.3, 8.5, 9.3], "optB88-vdW": [0.44, 0.44, 9.9, 10.6, 11.1], "RPBE": [0.28, 0.28, 11.6, 12.0, 12.3], "log10_prefactor": 14.5}]}, "by_thermodynamics": {"about": "Each reactant's most favourable overall reaction by itself or with the film, whatever its rate, among the calculated solids and this network's gases, by rev-vdW-DF2's free energy at 300 °C.", "Ru(acac)2(CO)2": {"reaction": "Ru(acac)2(CO)2(g) → Ru(s) + 11/2 C(s) + 3 CO2(g) + 7/2 CH4(g)", "electronic energy, and free energy at 200, 300 and 400 °C with each gas at 1 bar, in eV": {"rev-vdW-DF2": [-3.04, -6.67, -7.35, -8.02], "r²SCAN+rVV10": [-2.85, -6.47, -7.16, -7.82], "optB88-vdW": [-2.87, -6.49, -7.18, -7.85], "RPBE": [-3.36, -6.99, -7.67, -8.34]}, "agreement": "The functionals agree on the sign at 300 °C, where they differ by up to 0.51 eV, or 7% of its mean size."}, "B2H6": {"reaction": "2 Ru(s) + B2H6(g) → 2 RuB(s) + 3 H2(g)", "electronic energy, and free energy at 200, 300 and 400 °C with each gas at 1 bar, in eV": {"rev-vdW-DF2": [-1.41, -2.73, -2.93, -3.14], "r²SCAN+rVV10": [-1.36, -2.68, -2.88, -3.09], "optB88-vdW": [-1.14, -2.46, -2.66, -2.87], "RPBE": [-1.03, -2.35, -2.55, -2.76]}, "agreement": "The functionals agree on the sign at 300 °C, where they differ by up to 0.38 eV, or 14% of its mean size."}}, "decomposition_in_the_gas": {"method": "Single points in Gaussian bases in our DFT code, on PBE0-D3(BJ) structures, for the single steps that a search with the learned potential OrbMol-v2 found likeliest. Saddles have transition-state theory's rates, and bonds that break without one a ceiling, from rejoining at every collision. The rates are for 10 Pa of the vapour in 100 Pa of N2, and are forward ones alone, so less is lost where the products rejoin. Surfaces, chains and routes of several steps aren't counted, and can be far faster. Against 5 measured rates of silanes' and aluminium alkyls' eliminations at high pressure, the rates were off by a mean factor of 18.1 in ωB97M-V, 19.8 in PBE0-D3(BJ) and 86.0 in r²SCAN-D4. As free-energy barriers, in ωB97M-V, 8 differences between them of over 0.2 eV (0.68 on average) were 29% off, and 100% had the right sign. So ωB97M-V missed our pass mark (tenfold, with differences under 50% off and 85% right in sign). No transition metal's rate was checked, nor the slowing at low pressure. These rates aren't in the simulation.", "Ru(acac)2(CO)2": {"fastest_at_400_°C": "Ru(acac)2(CO)2 → Ru(acac)2(CO) + CO", "log10 of a ceiling on the calculated channels' forward rate per second at 200, 300 and 400 °C": {"ωB97M-V": [0.8, 3.8, 5.8], "PBE0-D3(BJ)": [-1.2, 2.2, 4.5], "r²SCAN-D4": [-3.8, 0.0, 2.6], "ωB97M(2)": [-1.1, 2.2, 4.6], "CCSD(T)": [-0.4, 2.8, 5.1]}}, "B2H6": {"fastest_at_400_°C": "BH3 → BH + H2", "doubts": ["These are the rates of the route through single BH3 alone, and neither the vapour's rate nor a ceiling on it: at 300 °C it's mostly oligomers, which may decompose far faster by themselves.", "The splitting of B2H6 isn't counted as decomposition. In ωB97M-V, under 0.1% of the formula units in 10 Pa are single BH3 at 100 °C, and 12.3% at 400 °C. The total lacks their reactions with each other, and the oligomers' own channels."], "log10 of the calculated channels' forward rate per second at 200, 300 and 400 °C": {"ωB97M-V": [-31.9, -23.5, -17.6], "PBE0-D3(BJ)": [-34.6, -25.7, -19.4], "r²SCAN-D4": [-33.9, -25.1, -19.0], "ωB97M(2)": [-32.9, -24.3, -18.2], "CCSD(T)": [-30.6, -22.4, -16.6]}}}}, "simulated_growth": {"about": "Simulated every 25 °C. Growth is the metal's atoms a nm² in the last cycle, and counts from 0.15. It's unlimited, as in chemical vapour deposition, if it's over 30 or if a dose of the precursor by itself still deposits over a quarter as much after 200 to 1,900 s of it, on the shared steps, which lack any traps or routes that this cycle's add. That deposit may then still be changing, by tenfold or more. What one reactant deposits otherwise is named at about that share, and etching is a net loss of the metal. Such rates assume an endless supply of gas. Self-limited growth needn't be saturated, since the cycle may clear the residues that stop a reactant by itself. A window is where growth is self-limited, the metal's share of the deposit is within 9 at.% of the film's, the precursor doesn't go on depositing with its residues, and no foreign solid is named. One is named only if it's favoured at the end of every dose (in unlimited growth, of the precursor's), among the elements and the incomplete set of compounds, nearly all binary, that were calculated. The face also has to hold over one atom a nm² of each of its foreign elements, even if only in whole ligands, so a solid may be favoured within a window too. Of several, the one that gains most for each of its atoms is named, though another may be more stable. All four functionals put every checked deposition from a halide, a carbonyl or RuO4 too far uphill, by about half of its enthalpy's mean size, so a lack of growth, or etching, may be false even where they agree.", "doubt": "The precursor's carbon has no sink in the model's main runs, so any that stays shuts the face, and limits the growth by assumption. A lack of deposition by the precursor alone, or a window's upper end, is therefore no sign that it's stable. In the other limit, if its carbon can also become graphite with no barrier, which may be too easy, the precursor alone first goes on depositing at 175 °C in rev-vdW-DF2. Only bare C atoms and chains become graphite, so any other fragments can jam the face, and delay that by over 100 K.", "rev-vdW-DF2": {"outcomes": {"50 to 75 °C": "no growth of Ru, with solid B13C2 favoured", "100 to 650 °C": "no growth of Ru, with solid B favoured"}, "°C": [100, 150, 200, 250, 300, 350, 400], "Ru in a cycle": [0, 0, 0, 0, 0, 0, 0], "Ru from the precursor alone, with no sink for its carbon": [0, 0, 0, 0, 0, 0, 0], "Ru from the precursor alone, if its residues can form solids, and its carbon graphite, with no barrier": [0, 0.061, 2.5, 49, 460, 2900, 14000], "C left in broken ligands by its first dose": [12, 14, 18, 14, 12, 12, 11], "at_400_°C_where_the_cycles_give_no_growth": {"left_on_each_nm2": {"B*": 25, "C2*": 5.6, "C*": 0.39}, "most_limiting_step": "The face is still slowly filling with C, of which the doses remove less than they bring."}}, "r²SCAN+rVV10": {"outcomes": {"50 to 75 °C": "no growth of Ru, with solid B13C2 favoured", "100 to 650 °C": "no growth of Ru, with solid B favoured"}, "°C": [100, 150, 200, 250, 300, 350, 400], "Ru in a cycle": [0, 0, 0, 0, 0, 0, 0], "Ru from the precursor alone, with no sink for its carbon": [0, 0, 0, 0, 0, 0, 0], "Ru from the precursor alone, if its residues can form solids, and its carbon graphite, with no barrier": [0, 0.011, 0.47, 11, 160, 1400, 8300], "C left in broken ligands by its first dose": [13, 12, 16, 16, 12, 12, 12], "at_400_°C_where_the_cycles_give_no_growth": {"left_on_each_nm2": {"B*": 25, "C2*": 5.8, "C*": 0.2}, "most_limiting_step": "The face is still slowly filling with C, of which the doses remove less than they bring."}}, "optB88-vdW": {"outcomes": {"50 to 75 °C": "no growth of Ru, with solid B13C2 favoured", "100 to 650 °C": "no growth of Ru, with solid B favoured"}, "°C": [100, 150, 200, 250, 300, 350, 400], "Ru in a cycle": [0, 0, 0, 0, 0, 0, 0], "Ru from the precursor alone, with no sink for its carbon": [0, 0, 0, 0, 0, 0, 0], "Ru from the precursor alone, if its residues can form solids, and its carbon graphite, with no barrier": [0, 0.21, 8.0, 130, 960, 4900, 22000], "C left in broken ligands by its first dose": [12, 15, 17, 12, 12, 11, 11], "at_400_°C_where_the_cycles_give_no_growth": {"left_on_each_nm2": {"B*": 25, "C2*": 5.5, "C*": 0.42}, "most_limiting_step": "The face is still slowly filling with C, of which the doses remove less than they bring."}}, "RPBE": {"outcomes": {"50 °C": "no growth of Ru, with solid RuB2 favoured", "75 to 650 °C": "no growth of Ru, with solid B favoured"}, "°C": [100, 150, 200, 250, 300, 350, 400], "Ru in a cycle": [0, 0, 0, 0, 0, 0, 0], "Ru from the precursor alone, with no sink for its carbon": [0, 0, 0, 0, 0, 0, 0], "Ru from the precursor alone, if its residues can form solids, and its carbon graphite, with no barrier": [0, 0, 0, 0, 0, 0, 0], "C left in broken ligands by its first dose": [0, 0, 0, 0, 0, 0, 0], "at_400_°C_where_the_cycles_give_no_growth": {"left_on_each_nm2": {"B*": 25}, "most_limiting_step": "Ru(acac)2(CO)2* → Ru(CH3C(O)CHC(CH2)O)(acac)(CO)2* + H*, in the dose and purge of Ru(acac)2(CO)2. Its barrier on the bare face is 0.06 eV. Made ten times faster both ways, it raises the growth a few cycles later from 1.2e-07 to 2.2e-07, the most of 26 tried that pile up no residue. Over the last 20 of 200 more cycles the mean growth is 2.2e-07 with that haste, and 1.2e-07 without."}}, "rev-vdW-DF2, if every adsorbate crowds every other": {"50 °C": "no growth of Ru, with solid RuB2 favoured", "75 °C": "no growth of Ru, with solid RuB favoured", "100 to 250 °C": "no growth of Ru, with solid C favoured", "275 to 300 °C": "no growth of Ru, with solid B favoured", "325 to 350 °C": "no growth of Ru, with solid Ru2B3 favoured", "375 °C": "no growth of Ru, with solid RuB2 favoured", "400 °C": "no growth of Ru, with solid Ru2B3 favoured", "425 to 550 °C": "no growth of Ru, with solid RuB2 favoured", "575 to 650 °C": "no growth of Ru, with solid B favoured"}}, "one_simulated_cycle": {"about": "Cycle 100 of rev-vdW-DF2's simulation at 400 °C, on each nm². Only the largest amounts are given.", "doses": [{"dose": "Ru(acac)2(CO)2", "gases_given_off_less_taken_up": {}, "left_after_its_purge": {"B*": 25, "C2*": 5.6, "C*": 0.39}}, {"dose": "B2H6", "gases_given_off_less_taken_up": {}, "left_after_its_purge": {"B*": 25, "C2*": 5.6, "C*": 0.39}}]}, "simulated_window_up_to_400_°C": {"rev-vdW-DF2": "none", "r²SCAN+rVV10": "none", "optB88-vdW": "none", "RPBE": "none", "agreement": "No functional has one.", "rev-vdW-DF2, if every adsorbate crowds every other": "none"}}